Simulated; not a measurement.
{"film": "amorphous InGaZnO₄ of low density (4.75 g/cm³)", "defect": "two H in an oxygen vacancy", "method": "Plane-wave PAW DFT in our DFT code, at the one k-point (¼, ¼, ¼) and at the film's own fixed lattice. r²SCAN found the structures, with the middle of a smooth cutoff at 330 eV in the searches and then at 540 eV. HSE06, DD-PBE0 and HISS are single points at those structures, at 510 eV. DD-PBE0 has 1/ε∞ = 0.337 of exact exchange, by the film's calculated ε∞, and HISS is a double range-separated hybrid. An even number of electrons was relaxed without spin, and then tested for a lower magnetic state in r²SCAN, but in the hybrids only at saddles with a narrow gap. \"HSE06, relaxed\" is no single point, but has each structure converged again in HSE06. At each charge DFT relaxed starting structures about the site, and for a full shell that stayed there a learned potential proposed more. The lowest form at the site was taken, which needn't be the lowest in the cell. Where hops were searched, it then settled, step by step, into any lower minimum that it reaches with its electrons kept, either over less than 0.2 eV or, if that minimum is no hop away, by a way no higher than its lowest hop. Values are for the settled form unless they say otherwise. At charge 0 only forms with both H on metals were searched, and others may lie lower. At +2, which was searched less widely, the pair is H₂, or one H on metal with a hydroxyl near it. A formation energy has the Fermi level at the conduction edge, counts O from ½O₂ and H from ½H₂ at rest, and has Kumagai and Oba's correction for a charge's images. A level (q/q′) is the Fermi level at which those charges tie. Levels are counted from the same method's conduction edge in the perfect cell, with its atoms at rest, so a negative one is in the gap and a positive one in the band. A hop moves an O or H by over 1.5 Å to another site, or changes what an H is bonded to. It keeps any trapped electrons at every minimum and saddle on its way, and in r²SCAN has a barrier back of at least 0.15 eV. Its barrier is r²SCAN's highest saddle over the start, with no zero-point energy or correction for images. Where it has several, those within 0.1 eV of that one were tested too, and some lower ones, as where its prefactor is large. Its rate adds the waiting time over any of them that lengthens the wait by a quarter or more in some method. An untested one may still be the slowest. A rate is along that one way, and counts no time in any minimum but the start. A hop's end may fall further. A single hop may be undone, so these aren't the activation energies of diffusion. Rates are from harmonic transition-state theory with quantum modes and no thermal expansion, times Skodje and Truhlar's tunnelling factor for a parabolic barrier. A prefactor is one saddle's rate divided by exp(−barrier/kT), so it includes the zero-point energy, which the barrier leaves out. Every method's rate has r²SCAN's prefactor, in which any other mode within 15 cm⁻¹ of zero counts as 15. A site that has no such form, as one that traps nothing, has no value. A hop is a site's lowest of its sort in r²SCAN, even where the defect would sooner ionise. A site has no value where none of that sort was converged, and may have none where its search suggests a lower one, so those that have one needn't be typical. Nor has it one in a method in which the hop is shallow, with a filled level at its start or a counted saddle over the conduction edge or within 0.3 eV of it. Two sites of a cell that give the same values, as where they lead to one form, count once. Each quantity is over the sites that have it in all the methods shown, and a method that lacks over a fifth of its sites isn't shown. Sites are grouped by the metals about the vacant site, the hydroxyl's O or the hydride, and for a level about the O that was taken out.", "film's_making": "The film is modelled by 8 cubic, periodic and stoichiometric cells of 168 atoms, with no surface and no hydrogen of their own. A learned potential cooled each from a melt, at 10 K/ps from 1,900 to 700 K, in a swollen box that it then released, which left it less dense, with wider voids. r²SCAN relaxed the cells to zero pressure, though a cube keeps a shear stress of about 1 GPa, and aged them: it put a vacancy (neutral, and +2) or a proton at each O, or a hydride beside each metal atom, relaxed, undid that and relaxed again, and kept any form that was over 0.04 eV lower with no O–O or metal–metal bond. A wider search can still find lower ones. A sputtered or ALD film isn't made so, and its structure may differ.", "known_errors": {"levels": "At 34 sites r²SCAN's search was repeated with twice the effort and another seed. Of their 60 forms, 49 kept their energy within 0.05 eV. Seven came out lower, by up to 0.4 eV (about 30% of r²SCAN's gap), and four higher, by up to 0.75. Forms in five compositions were relaxed again in cells eight times as large, in r²SCAN at the lower cutoff and with no new search. Some bare vacancies then gave their electrons to the band, and fell by 0.4 to 1.5 eV (30% of r²SCAN's gap or more), so the small cell can hold forms that a film wouldn't. They were all three neutral ones whose filled level lay within 0.3 eV of the conduction edge, three of 13 from there to 0.7, and seven of nine at +1 within 0.6, but none of 13 deeper forms. With electrons kept at the defect, 39 levels moved by 0.05 eV (root mean square; 4% of that gap), and 81 formation energies by 0.06, but 20 others, in which more than five atoms move over 0.5 Å, by 0.18 (15%). At the same structures, 16 r²SCAN levels differed in VASP by 0.04 eV, and 40 formation energies by 0.07 (root mean squares; 3 and 5% of the gap). From each method's conduction edge, 29 levels lay on average 0.57 eV higher in r²SCAN than in the RPA with G₀W₀'s edge, and 0.40 higher in HSE06 (19 and 14% of G₀W₀'s gap). DD-PBE0's and HISS's differed from the RPA's by 2 and 5% of it (root mean squares), though their gaps are 17% wider.", "hops": "At 34 sites r²SCAN's search was repeated with twice the effort and another seed. Of their 50 lowest barriers, 37 stayed within 0.05 eV. The rest moved by a median of 24%, and three several-fold, mostly as the defect began in another form. At the full cutoff and with opposite finite differences, 12 hops' r²SCAN prefactors moved by 0.08 of a decade (root mean square; 20%), but the harmonic approximation itself wasn't tested. Converged again in cells eight times as large, in r²SCAN at the lower cutoff, 61 barriers moved by 0.10 eV (root mean square; 12% of their mean), and most where the defect rearranges the film widely. Nine more had saddles whose filled level lay over r²SCAN's conduction edge or within 0.3 eV of it, and at least four of those ionised. Even with their electrons kept at the defect, the nine fell by 25% on average (17% in HSE06 at those structures), and two by over 75%. At the same structures, 31 r²SCAN barriers differed in VASP by 0.05 eV (root mean square; 6%). Against the RPA at the same structures, 36 barriers of defects with H were on average 12% lower in r²SCAN, and 7 to 8% in HSE06 and DD-PBE0, while HISS's scattered by 12%. For 24 of bare vacancies, the root mean square difference was 5% in HSE06 and DD-PBE0, 10% in r²SCAN and 14% in HISS."}, "lab_check": {"levels": "We found no measured thermodynamic level or formation energy of this defect in an amorphous film, so those and their trends with composition are unchecked. HSE06's gap of amorphous InGaZnO₄ is 21% under measured ones, and DD-PBE0's and HISS's are 8 to 9% over.", "hops": "We found no measured barrier or rate that is known to be this defect's, so these values are unchecked. Models of films' anneals and transistors' drift that were built on like calculations have missed their tests against measurements."}, "density_g/cm³": 4.75, "sites": "8 in 8 cells, each chosen at random, apart from its cell's others", "of_which_are_in_a_lower_form_of_their_cell,_to_which_the_defect_led,_and_needn't_be_typical": 1, "the level (+2/0) from the conduction edge, in eV": {"sites": 8}, "the level (+2/0) from the conduction edge once each charge has made the most downhill of its lowest few hops, if any, in eV": {"sites": 7}, "the energy of filling the same site's vacancy from H₂, from charge 0 to 0, for each H and with electrons at the conduction edge, in eV": {"sites": 7}, "the energy of filling the same site's vacancy from H₂, from charge +2 to 0, for each H and with electrons at the conduction edge, in eV": {"sites": 7}, "log10 of the rate per second of the lowest hop found at charge 0 (H moves among the metals), at 100 °C": {"sites": 8}, "log10 of the rate per second of the lowest hop found at charge 0 (H moves among the metals), at 250 °C": {"sites": 8}, "log10 of the rate per second of the lowest hop found at charge 0 (H moves among the metals), at 400 °C": {"sites": 8}, "log10 of the rate per second of the lowest hop found at charge 0 (from two H on metals to H₂), at 100 °C": {"sites": 6}, "log10 of the rate per second of the lowest hop found at charge 0 (from two H on metals to H₂), at 250 °C": {"sites": 6}, "log10 of the rate per second of the lowest hop found at charge 0 (from two H on metals to H₂), at 400 °C": {"sites": 6}, "the barrier of the lowest hop found at charge 0 (from two H on metals to one H on metal and a hydroxyl), in eV": {"sites": 7, "note": "In r²SCAN the hop is shallow at 3 of them, where a larger cell would probably lower its barrier."}, "log10 of the rate per second of the lowest hop found at charge 0 (from two H on metals to one H on metal and a hydroxyl), at 100 °C": {"sites": 7}, "log10 of the rate per second of the lowest hop found at charge 0 (from two H on metals to one H on metal and a hydroxyl), at 250 °C": {"sites": 7}, "log10 of the rate per second of the lowest hop found at charge 0 (from two H on metals to one H on metal and a hydroxyl), at 400 °C": {"sites": 7}}